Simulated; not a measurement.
{"formula": "Na4ScIn3S8", "space_group": "R-3m", "property": "refractive index and optical absorption", "method": {"name": "r²SCAN by independent particles, moved to HSE06's gap, without excitons, local fields, phonons or spin–orbit coupling", "program": "dft", "known_error": "In our tests on 54 crystals with direct gaps over 1.2 eV, it missed the refractive index measured below the gap by 3% on average, while Abbe numbers were about a quarter too high, and absorption near the edge was often only half the measured."}, "notes": ["The onsets share the error of HSE06's gap. In our tests on 150 semiconductors to which it gave 1 to 4 eV, HSE06 missed the measured gap by 0.3 eV on average, and was up to about 1 eV too narrow in ionic ones.", "Coordinates of k are in the reciprocal axes of the conventional cell.", "The remaining notes are on the crystal's structure and ground state.", "The gap in r²SCAN is typically 20 to 30% too narrow, by our tests."], "values": {"refractive_index_at_long_wavelengths": 2.35, "electronic_permittivity": 5.5, "refractive_index_at_589_nm": 2.48, "refractive_index_at_589_nm_by_polarisation": {"across c": 2.54, "along c": 2.36}, "birefringence_at_long_wavelengths": 0.132, "birefringence_at_589_nm": 0.179, "abbe_number": null, "onset_of_direct_absorption_at_1_per_μm_eV": 3.02, "onset_above_band_gap_eV": 0.41, "onset_of_direct_absorption_at_10_per_μm_eV": 3.56, "direct_absorption_at_589_nm_per_μm": 0, "efficiency_of_an_ideal_solar_cell_0.5_μm_thick_by_direct_absorption_percent": 4.9}, "structure": {"cell": {"a": 7.618, "c": 19.878}, "sites": [["Na", "3a", 0, 0, 0], ["Na", "9e", 0.5, 0, 0], ["Sc", "3b", 0, 0, 0.5], ["In", "9d", 0.5, 0, 0.5], ["S", "6c", 0, 0, 0.2392], ["S", "18h", 0.1648, 0.8352, 0.5735]], "relaxed_in": "r²SCAN", "starting_structure": "a calculated one from the Alexandria database"}, "ground_state": {"method": "r²SCAN", "program": "dft", "energy_above_hull_meV_per_atom": 14, "magnetic_order": "none"}, "notes_on_the_results": {"notes": ["Every transition is moved up by 0.55 eV, which makes the least direct gap 2.73 eV, as in HSE06. The band gap in HSE06 is 2.61 eV, and without phonons nothing is absorbed between the two. The calculated cell is nearly 4 copies of a smaller one, whose bands it folds together, so the least direct gap here may be an indirect gap of that smaller cell.", "The transition across r²SCAN's least direct gap, at a point near k = (0.05, 0, 0.08) in this cell's folded zone, is weak: its Kane energy 2|p|²/m is 0.06 eV, as a mean over polarisations (0.09 across c and 0.01 along c). That is summed over the 2 transitions within about 0.03 eV of the lowest. The first transition at that point whose mean Kane energy is 1 eV or more lies 0.39 eV higher.", "Some polarisation reaches 1 per μm at 2.97 eV, and at 3.25 eV all of them do, a spread of 0.28 eV. By axis, it is first reached at 2.97 eV across c and 3.25 eV along c.", "Up to 10 eV, the mean ε₂, smoothed by 0.1 eV, has peaks of 5.1 at 4.5 eV and 10 at 6.4 eV.", "The mean index rises by 0.1226 from 656 to 486 nm, for an Abbe number of 12.1, which doesn't count, since the crystal absorbs at or near those wavelengths.", "Sunlight (AM1.5G) offers 4.9 mA/cm² above the band gap of 2.61 eV, of which a film 500 nm thick on a mirror, with no reflection at its front, absorbs 2.3 by direct transitions. With only the radiative loss of a perfect absorber with that gap, a film's efficiency would be 4.9%."]}, "run_times": {"this_property": ["HSE06 single point with band energies (16 atoms, 3×3×3 k-mesh, bands at 5 k-points): 21 s on 16 vCPUs (Intel Xeon).", "r²SCAN single point with independent-particle optics (16 atoms, 4×4×4 k-mesh, 136 bands, k·p interpolation between the k-points): 82 s on 4 vCPUs (Intel Xeon).", "r²SCAN single point with independent-particle optics (16 atoms, 4×4×4 k-mesh, 1 k-point for the optics, 32 empty bands): 25 s on 4 vCPUs (Intel Xeon).", "Together these used 13 vCPU-minutes."]}}